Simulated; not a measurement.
{"formula": "Cu2NiMn3(PO4)6", "space_group": "P1", "property": "Bader charges", "method": {"name": "r²SCAN+U (U = 3 eV on Cu, 2.4 eV on Ni and 1.7 eV on Mn), with Bader's analysis of the density", "program": "our DFT code", "known_error": "In our tests on over 100 crystals, our DFT code's and VASP's mean charges of an element differed by 0.01 e in the median, and by about 0.3 e at most, in perchlorates, where our DFT code's match a calculation with all the electrons."}, "notes": ["Sites are numbered by element in the order of the structure's list, and are given only where an element's atoms differ by 0.05 e or more.", "A Bader charge is not an oxidation state: in a salt it's usually smaller, and in an alloy it also counts how the atoms share the space.", "Our own script averages the atoms' charges, and gives any maximum of the density on a bond between two like atoms of a non-metal or metalloid to those atoms.", "The remaining notes are on the crystal's structure and ground state.", "In our tests on ten oxides and oxychlorides of divalent Cu, the gap in r²SCAN with a U missed measured ones by 0.4 eV on average, and was from 1.0 too narrow to 0.4 too wide.", "r²SCAN+U can choose the wrong magnetic order, or give one to a crystal that really has none.", "Where Cu is beyond divalent, the gap and the moments can be false: r²SCAN with a U gave both to LaCuO₃, whose films are paramagnetic metals (Wang et al., arXiv:2504.07369, 2025).", "With a U, an order of the d orbitals can distort a crystal far more than it really does."], "caution": "The crystal's structure or ground state is in some doubt; see the notes after the results.", "structure": {"cell": {"a": 8.169, "b": 8.369, "c": 8.384, "alpha": 91.27, "beta": 119.14, "gamma": 119.14}, "sites": [["Cu", "1a", 0, 0, 0], ["Cu", "1a", 0.008, 0.5102, 0.5077], ["Ni", "1a", 0.2783, 0.1417, 0.8663], ["Mn", "1a", 0.2835, 0.6421, 0.3607], ["Mn", "1a", 0.7147, 0.3539, 0.6449], ["Mn", "1a", 0.7148, 0.8542, 0.1423], ["P", "1a", 0.2037, 0.7466, 0.9695], ["P", "1a", 0.2035, 0.9575, 0.4607], ["P", "1a", 0.4833, 0.5328, 0.7533], ["P", "1a", 0.5136, 0.4696, 0.2612], ["P", "1a", 0.7808, 0.0346, 0.5413], ["P", "1a", 0.7926, 0.2447, 0.0398], ["O", "1a", 0.0186, 0.5849, 0.7656], ["O", "1a", 0.0257, 0.952, 0.2628], ["O", "1a", 0.1475, 0.7467, 0.4121], ["O", "1a", 0.1748, 0.913, 0.9747], ["O", "1a", 0.177, 0.6578, 0.118], ["O", "1a", 0.181, 0.9787, 0.6231], ["O", "1a", 0.3121, 0.2782, 0.1004], ["O", "1a", 0.3188, 0.5787, 0.5932], ["O", "1a", 0.3368, 0.3776, 0.797], ["O", "1a", 0.4262, 0.1227, 0.4917], ["O", "1a", 0.4274, 0.808, 0.9963], ["O", "1a", 0.4403, 0.5443, 0.3624], ["O", "1a", 0.5408, 0.8902, 0.4878], ["O", "1a", 0.5865, 0.2019, 0.0253], ["O", "1a", 0.6088, 0.4895, 0.6906], ["O", "1a", 0.644, 0.625, 0.1973], ["O", "1a", 0.6818, 0.729, 0.9251], ["O", "1a", 0.6995, 0.4444, 0.4219], ["O", "1a", 0.8043, 0.9996, 0.3759], ["O", "1a", 0.8112, 0.2997, 0.8729], ["O", "1a", 0.8128, 0.0666, 0.0386], ["O", "1a", 0.8299, 0.2428, 0.5659], ["O", "1a", 0.9428, 0.0322, 0.7329], ["O", "1a", 0.9993, 0.4, 0.2441]], "relaxed_in": "r²SCAN+U (U = 3 eV on Cu, 2.4 eV on Ni and 1.7 eV on Mn)", "starting_structure": "a calculated one from the Materials Project"}, "values": {"mean_charges_e": {"Cu": 1.39, "Ni": 1.47, "Mn": 2.14, "P": 3.89, "O": -1.42}, "charges_of_unlike_sites_e": {"O1": -1.39, "O2": -1.37, "O3": -1.38, "O4": -1.47, "O5": -1.42, "O6": -1.51, "O7": -1.5, "O8": -1.38, "O9": -1.5, "O10": -1.39, "O11": -1.41, "O12": -1.42, "O13": -1.41, "O14": -1.51, "O15": -1.41, "O16": -1.4, "O17": -1.38, "O18": -1.37, "O19": -1.42, "O20": -1.39, "O21": -1.38, "O22": -1.37, "O23": -1.48, "O24": -1.4}, "mean_basin_volumes_Å3": {"Cu": 10.2, "Ni": 8.4, "Mn": 6.6, "P": 2.8, "O": 14.3}}, "ground_state": {"method": "r²SCAN+U", "program": "our DFT code", "energy_above_hull_meV_per_atom": 64, "magnetic_order": "antiferromagnetic", "kind_of_order_is_decided_in_this_method": false}, "notes_on_the_results": {"notes": ["The remaining notes are on the crystal's structure and ground state.", "The crystal's relaxation began in space group R3 with 36 atoms in the primitive cell, and didn't keep that symmetry.", "The magnetic order is undecided, since the lowest states are too close to rank with confidence."]}, "run_times": {"this_property": ["Our DFT code, r²SCAN+U single point with Bader charges (72 atoms, 60 k-points, spin-polarised): 18 min on 16 vCPUs (AMD EPYC)."]}}